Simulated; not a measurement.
{"property": "hyperfine couplings of a paramagnetic defect, as ESR and ENDOR would see them", "host": "4H-SiC", "formula": "SiC", "defect": "Ti on a site of Si next to an interstitial N", "symbol": "Ti_Si–N_i", "charge": 0, "spin_S": "1/2", "lies_on": "the quasi-cubic site of Si", "method": "Every coupling is calculated by DFT, and not measured, in the plane-wave PAW program VASP 6.6.1 (a patched build), with the tensors as in Szász, Hornos, Marsman and Gali (Phys. Rev. B 88, 075202). Each is under its method's name: the screened hybrid HSE06; DD-PBE0, an unscreened hybrid with a share of 1/ε∞ = 0.151 of exact exchange (with ε∞ from r²SCAN in our DFT code); the meta-GGA r²SCAN; or the GGA PBEsol. With less exact exchange a trapped carrier tends to spread further. The cell has 160 sites, on r²SCAN's lattice from our DFT code, with the Γ point alone, a cutoff of 400 eV and the PAW files C, N, Si_GW and Ti_sv. The starting structure and the spin came from an earlier search over sites, shapes and spins, in r²SCAN and HSE06 in our DFT code. HSE06 relaxed it at that spin, aiming at forces under 0.05 eV/Å. Each method was then made self-consistent at that one structure and spin, from HSE06's orbitals. To show the one k-point's error, which is probably smaller in the hybrids, PBEsol was also run on a 2×2×2 Monkhorst–Pack mesh. The contact term includes VASP's perturbative term for the core's polarisation at C, N and Ti, which VASP finds with a GGA's potential in every method. It leaves out the frozen core's polarisation at Si. The calculation is scalar-relativistic, with no spin–orbit coupling, and so has no g shift and no orbital term. It has no vibrations either. Nuclear spins, moments and abundances are from EasySpin's table, after Stone (IAEA INDC(NDS)-0658 and 0650).", "lab_check": "For nuclei other than transition-metal guests' own, the method passed its check against 73 measured couplings of 45 centres: HSE06's median error in a coupling's size was 7%, with 65 within 30%. DD-PBE0's was 7%, r²SCAN's 10% and PBEsol's 19%. HSE06's median error in 16 measured quadrupole couplings' sizes was 8%, and 58 of 71 centres had the point group of their source's model. Signs weren't checked, and many of the measured values were read from abstracts or from others' tables. Another 8 measured centres have no finished calculation.", "known_error": "In tests in HSE06 on a few centres, the largest coupling of the atom with the most spin changed by up to 7% in a cell twice as large (5 centres, in SiC, AlN, Si₃N₄ and HfO₂), by up to 3% with a higher cutoff and finer grids (9 centres), and by under 1% when relaxed further (10). In the first two of those tests, weaker couplings changed by up to 11% and 6%. All of those were at the Γ point. For five more centres in smaller cells of InGaZnO₄, In₂O₃ and ZnO, three of them at a mean-value point, the higher cutoff and finer grids changed none by over 4%. In narrower gaps the spin reaches further, and the errors are larger: for Se⁺ in Si, in PBEsol, 512 sites on a mesh changed the nearest Si's coupling by about 20%, and a weaker one by over a factor of two. Each PAW file was tested on a few small radicals or free ions, against all-electron X2C in PySCF in the same functional, with the coupling's operator by our own code. Each isotope below has VASP's error in a for the worst test with s-like spin, and for the worst with pure p or d spin, whose a comes from polarisation alone, where there was such a test. Those errors are percentages of the all-electron HSE06 value, and a positive one lies on the side away from zero. With p or d spin, much of r²SCAN's and PBEsol's difference from HSE06 in a is this error in the core's treatment, so b and the atoms' spins compare the functionals more fairly. The field gradients weren't tested in that way. Quadrupole couplings of B, Zn, Ga, Ge and In may be somewhat off. Searching 61 defects again, with three times the random moves, found a lower state at 7 of their 183 stable charges (4%).", "definitions": "Couplings are for H = S·A·I, with the state's whole spin S, and include the sign of the isotope's magnetic moment. The isotropic part a is the contact term. The axial part b is half of the dipolar principal value of largest size, so an axial tensor has a + 2b along its axis and a − b across it. At g = 2, 28.0 MHz splits a line by 1 mT. Vzz is the electric field gradient's principal value of largest size, and η is |Vxx − Vyy|/|Vzz|. In the methods other than HSE06, b and Vzz are from the principal values whose axes lie nearest to HSE06's. An atom's spin is the net spin, in electrons, of all the space that is nearer to it than to any other atom, so a vacancy's is shared among its neighbours. The parts by angular momentum are those within its PAW sphere, which misses much of a diffuse orbital and can take in some of a neighbour's. Places are in Å from the defect's middle. They and the axes are in the Cartesian frame of the primitive cell below. A small v is a vacancy.", "structure_in_HSE06": {"in_words": "One N lies 0.88 Å from a 4-fold site of C, with 1 C at 1.34 Å, 1 Si at 1.67 Å and 1 Ti at 1.92 Å. One Ti lies on a 4-fold site of Si, with 1 N at 1.92 Å and 4 C at 2.01 to 2.06 Å. Those two atoms are 1.92 Å apart. Of the host's other atoms, these have drawn apart: Si–C from 1.89 to 2.76 Å.", "atoms_as_element_x_y_z_spin": ["N 0.35 0.20 0.87 0.50", "Ti -0.35 -0.20 -0.87 -0.01", "C -0.79 -0.46 1.11 0.14", "Si 1.50 0.87 1.88 0.00", "C -0.36 1.74 -1.38 0.02", "C 1.33 -1.18 -1.38 0.02", "C -2.07 -1.20 -1.39 0.00", "C 1.26 2.57 1.20 0.03", "C 2.86 -0.20 1.20 0.03"]}, "spin_on_all_atoms_by_element": {"HSE06": {"C": 0.34, "N": 0.5, "Si": 0.18, "Ti": -0.01}, "DD-PBE0": {"C": 0.36, "N": 0.47, "Si": 0.18, "Ti": -0.01}, "r²SCAN": {"C": 0.35, "N": 0.47, "Si": 0.18, "Ti": -0.01}, "PBEsol": {"C": 0.4, "N": 0.39, "Si": 0.2, "Ti": 0.01}, "PBEsol on the mesh": {"C": 0.39, "N": 0.4, "Si": 0.2, "Ti": 0.01}}, "isotopes": {"¹⁴N": {"I": "1", "γ/2π_MHz/T": 3.078, "Q_barn": 0.02044, "natural_abundance_percent": 99.632, "tests_on_radicals": {"with s-like spin": {"all_electron_a_in_HSE06_MHz": 127, "VASP's_error_percent": {"HSE06": 2, "r²SCAN": 13, "PBEsol": 5}}, "with pure p spin": {"all_electron_a_in_HSE06_MHz": 26.2, "VASP's_error_percent": {"HSE06": 6, "r²SCAN": 67, "PBEsol": 22}}, "VASP's_error_in_b_in_HSE06_percent": 3}}, "⁴⁷Ti": {"I": "5/2", "γ/2π_MHz/T": -2.404, "Q_barn": 0.302, "natural_abundance_percent": 7.44, "tests_on_radicals": {"with pure d spin": {"all_electron_a_in_HSE06_MHz": 54.8, "VASP's_error_percent": {"HSE06": 21, "r²SCAN": -7}}, "with s-like spin": {"all_electron_a_in_HSE06_MHz": -40.1, "VASP's_error_percent": {"HSE06": -18, "r²SCAN": 28, "PBEsol": -20}}, "VASP's_error_in_b_in_HSE06_percent": 6}}, "²⁹Si": {"I": "1/2", "γ/2π_MHz/T": -8.465, "natural_abundance_percent": 4.6832, "tests_on_radicals": {"with s-like spin": {"all_electron_a_in_HSE06_MHz": -416, "VASP's_error_percent": {"HSE06": 1, "r²SCAN": -5, "PBEsol": 2}}, "with pure p spin": {"all_electron_a_in_HSE06_MHz": -145, "VASP's_error_percent": {"HSE06": 3, "r²SCAN": -15, "PBEsol": 8}}, "VASP's_error_in_b_in_HSE06_percent": -1}}, "¹³C": {"I": "1/2", "γ/2π_MHz/T": 10.708, "natural_abundance_percent": 1.07, "tests_on_radicals": {"with s-like spin": {"all_electron_a_in_HSE06_MHz": 288, "VASP's_error_percent": {"HSE06": 1, "r²SCAN": 9, "PBEsol": 5}}, "with pure p spin": {"all_electron_a_in_HSE06_MHz": 83.2, "VASP's_error_percent": {"HSE06": 5, "r²SCAN": 40, "PBEsol": 19}}, "VASP's_error_in_b_in_HSE06_percent": 3}}}, "about_the_shells": "No symmetry was imposed on the runs. The approximate point group has those of the crystal's operations that keep the nearby atoms within 0.07 Å (0.2 Å in a flexible network, if its bonds match), and the main spins and their couplings within 15%, in HSE06 or on a mesh if one was run. Spins and tensors are averaged over it, since the supercell and its k-point often have less symmetry than the defect. Where they split like nuclei by more than that, the group found is too low. A shell is the nuclei of one element that lie about as far from the defect's middle and whose principal values match within about 5% of the largest, by symmetry or by chance. Its values are their mean, and its place, neighbours and axis are those of one of them. Only the defect's own atoms, those with the most spin and the most strongly coupled are given, and none that lies nearly as close to the defect's image in the next cell. The values are for one frozen structure, whose spin can be gathered on fewer atoms than ESR finds. A real centre that hops or tunnels between like distortions shows their average, and one on another of the host's sites may differ.", "approximate_point_group": "Cs", "shells": [{"nucleus": "¹⁴N", "count": 1, "role": "the defect's own and the one with the most spin in HSE06", "place_Å": "0.35 0.20 0.87", "neighbours": "1 C at 1.34 Å, 1 Si at 1.67 Å and 1 Ti at 1.92 Å", "spin_on_each_atom": {"HSE06": 0.499, "DD-PBE0": 0.466, "r²SCAN": 0.474, "PBEsol": 0.387, "PBEsol on the mesh": 0.398}, "spin_in_its_sphere_in_HSE06": {"s": 0.014, "p": 0.354}, "isotropic_a_MHz": {"HSE06": 21.1, "DD-PBE0": 16.8, "r²SCAN": 32.7, "PBEsol": 10.3, "PBEsol on the mesh": 10.6}, "core's_part_of_a_in_HSE06_MHz": -27.8, "axial_b_MHz": {"HSE06": 27.2, "DD-PBE0": 25.5, "r²SCAN": 26.3, "PBEsol": 20.8, "PBEsol on the mesh": 21.5}, "principal_values_in_HSE06_MHz": [75.6, -6.79, -5.35], "axis_of_b_in_HSE06": "-0.50 0.87 0.00", "quadrupole_coupling_eQVzz/h_MHz": {"HSE06": 1.98, "DD-PBE0": 1.81, "r²SCAN": 1.82, "PBEsol": 1.5, "PBEsol on the mesh": 1.57}, "η_in_HSE06": 0.97}, {"nucleus": "⁴⁷Ti", "count": 1, "role": "the defect's own", "place_Å": "-0.35 -0.20 -0.87", "from_the_nearest_atom_with_the_most_spin_Å": 1.92, "neighbours": "1 N at 1.92 Å and 4 C at 2.01 to 2.06 Å", "spin_on_each_atom": {"HSE06": -0.015, "DD-PBE0": -0.007, "r²SCAN": -0.009, "PBEsol": 0.015, "PBEsol on the mesh": 0.014}, "spin_in_its_sphere_in_HSE06": {"s": -0.001, "p": -0.001, "d": -0.015}, "isotropic_a_MHz": {"HSE06": 3.01, "DD-PBE0": 3.07, "r²SCAN": 4.08, "PBEsol": 3.18, "PBEsol on the mesh": 3.23}, "core's_part_of_a_in_HSE06_MHz": -0.95, "axial_b_MHz": {"HSE06": 0.56, "DD-PBE0": 0.63, "r²SCAN": 0.62, "PBEsol": 0.85, "PBEsol on the mesh": 0.83}, "principal_values_in_HSE06_MHz": [4.13, 2.52, 2.37], "axis_of_b_in_HSE06": "0.86 0.50 0.09", "quadrupole_coupling_eQVzz/h_MHz": {"HSE06": -50.4, "DD-PBE0": -49.5, "r²SCAN": -48.5, "PBEsol": -47.6, "PBEsol on the mesh": -48.5}, "η_in_HSE06": 0.01}, {"nucleus": "²⁹Si", "count": 2, "place_Å": "-0.45 -2.13 1.85", "from_the_nearest_atom_with_the_most_spin_Å": 2.65, "neighbours": "4 C at 1.85 to 1.89 Å", "spin_on_each_atom": {"HSE06": 0.062, "DD-PBE0": 0.062, "r²SCAN": 0.062, "PBEsol": 0.059, "PBEsol on the mesh": 0.06}, "spin_in_its_sphere_in_HSE06": {"s": 0.011, "p": 0.04, "d": 0.008}, "isotropic_a_MHz": {"HSE06": -92.4, "DD-PBE0": -90.0, "r²SCAN": -98.1, "PBEsol": -86.1, "PBEsol on the mesh": -91.4}, "axial_b_MHz": {"HSE06": -14.4, "DD-PBE0": -14.2, "r²SCAN": -13.9, "PBEsol": -13.1, "PBEsol on the mesh": -13.2}, "principal_values_in_HSE06_MHz": [-121, -78.3, -77.7], "axis_of_b_in_HSE06": "-0.01 0.91 -0.42"}, {"nucleus": "¹³C", "count": 1, "place_Å": "-0.79 -0.46 1.11", "from_the_nearest_atom_with_the_most_spin_Å": 1.34, "neighbours": "1 N at 1.34 Å, 2 Si at 1.85 Å and 1 Ti at 2.05 Å", "spin_on_each_atom": {"HSE06": 0.144, "DD-PBE0": 0.146, "r²SCAN": 0.138, "PBEsol": 0.146, "PBEsol on the mesh": 0.143}, "spin_in_its_sphere_in_HSE06": {"p": 0.074}, "isotropic_a_MHz": {"HSE06": -16.0, "DD-PBE0": -14.3, "r²SCAN": -5.93, "PBEsol": -7.95, "PBEsol on the mesh": -8.05}, "core's_part_of_a_in_HSE06_MHz": -16.7, "axial_b_MHz": {"HSE06": 16.0, "DD-PBE0": 16.1, "r²SCAN": 15.7, "PBEsol": 15.5, "PBEsol on the mesh": 15.1}, "principal_values_in_HSE06_MHz": [-33.4, -30.8, 16.0], "axis_of_b_in_HSE06": "-0.50 0.87 0.00"}, {"nucleus": "¹³C", "count": 2, "place_Å": "2.86 -0.20 1.20", "from_the_nearest_atom_with_the_most_spin_Å": 2.56, "neighbours": "4 Si at 1.85 to 1.90 Å", "spin_on_each_atom": {"HSE06": 0.033, "DD-PBE0": 0.033, "r²SCAN": 0.034, "PBEsol": 0.033, "PBEsol on the mesh": 0.033}, "spin_in_its_sphere_in_HSE06": {"s": 0.003, "p": 0.018}, "isotropic_a_MHz": {"HSE06": 19.7, "DD-PBE0": 18.8, "r²SCAN": 21.0, "PBEsol": 17.1, "PBEsol on the mesh": 17.4}, "core's_part_of_a_in_HSE06_MHz": -3.35, "axial_b_MHz": {"HSE06": 3.74, "DD-PBE0": 3.74, "r²SCAN": 3.93, "PBEsol": 3.6, "PBEsol on the mesh": 3.55}, "principal_values_in_HSE06_MHz": [27.1, 16.0, 15.8], "axis_of_b_in_HSE06": "0.99 -0.15 -0.08"}, {"nucleus": "²⁹Si", "count": 1, "place_Å": "1.50 0.87 1.88", "from_the_nearest_atom_with_the_most_spin_Å": 1.67, "neighbours": "1 N at 1.67 Å and 3 C at 1.85 to 1.86 Å", "spin_on_each_atom": {"HSE06": 0.003, "DD-PBE0": 0.004, "r²SCAN": 0.002, "PBEsol": 0.007, "PBEsol on the mesh": 0.007}, "spin_in_its_sphere_in_HSE06": {"s": -0.002, "p": -0.007, "d": 0.009}, "isotropic_a_MHz": {"HSE06": 21.5, "DD-PBE0": 18.8, "r²SCAN": 20.6, "PBEsol": 13.2, "PBEsol on the mesh": 13.2}, "axial_b_MHz": {"HSE06": 0.25, "DD-PBE0": 0.28, "r²SCAN": 0.3, "PBEsol": 0.45, "PBEsol on the mesh": 0.42}, "principal_values_in_HSE06_MHz": [22.0, 21.3, 21.2], "axis_of_b_in_HSE06": "0.86 0.50 -0.12"}, {"nucleus": "¹³C", "count": 2, "place_Å": "-1.97 -2.96 1.19", "from_the_nearest_atom_with_the_most_spin_Å": 3.93, "neighbours": "4 Si at 1.85 to 1.90 Å", "spin_on_each_atom": {"HSE06": 0.024, "DD-PBE0": 0.025, "r²SCAN": 0.025, "PBEsol": 0.027, "PBEsol on the mesh": 0.027}, "spin_in_its_sphere_in_HSE06": {"s": 0.002, "p": 0.013}, "isotropic_a_MHz": {"HSE06": 12.7, "DD-PBE0": 12.4, "r²SCAN": 14.2, "PBEsol": 11.8, "PBEsol on the mesh": 11.5}, "core's_part_of_a_in_HSE06_MHz": -2.41, "axial_b_MHz": {"HSE06": 2.67, "DD-PBE0": 2.77, "r²SCAN": 2.87, "PBEsol": 2.91, "PBEsol on the mesh": 2.85}, "principal_values_in_HSE06_MHz": [18.0, 10.0, 9.95], "axis_of_b_in_HSE06": "0.53 0.85 0.01"}, {"nucleus": "²⁹Si", "count": 2, "place_Å": "4.35 0.69 1.83", "from_the_nearest_atom_with_the_most_spin_Å": 4.14, "neighbours": "4 C at 1.85 to 1.90 Å", "spin_on_each_atom": {"HSE06": 0.007, "DD-PBE0": 0.008, "r²SCAN": 0.008, "PBEsol": 0.008, "PBEsol on the mesh": 0.008}, "spin_in_its_sphere_in_HSE06": {"s": 0.001, "p": 0.004, "d": 0.001}, "isotropic_a_MHz": {"HSE06": -9.2, "DD-PBE0": -9.49, "r²SCAN": -10.7, "PBEsol": -9.94, "PBEsol on the mesh": -8.39}, "axial_b_MHz": {"HSE06": -1.52, "DD-PBE0": -1.55, "r²SCAN": -1.62, "PBEsol": -1.55, "PBEsol on the mesh": -1.59}, "principal_values_in_HSE06_MHz": [-12.2, -7.76, -7.59], "axis_of_b_in_HSE06": "0.79 0.49 0.37"}], "agreement_between_methods": {"about": "Each is against HSE06. The overlap is 1 − Σ|s − s′|/Σ(|s| + |s′|) over all atoms, and is 1 where their spins are the same. The counts and the mean are over the shells above that have a principal value of 5 MHz or more in HSE06, and the mean is of the changes' sizes, in the principal value whose axis lies nearest to that of HSE06's largest.", "DD-PBE0": {"overlap_of_the_atoms'_spins": 0.97, "shells_with_the_same_sign_of_a": "7 of 7", "same_strongest_shell": true, "mean_change_in_the_largest_principal_value_percent": 5}, "r²SCAN": {"overlap_of_the_atoms'_spins": 0.97, "shells_with_the_same_sign_of_a": "7 of 7", "same_strongest_shell": true, "mean_change_in_the_largest_principal_value_percent": 12}, "PBEsol": {"overlap_of_the_atoms'_spins": 0.88, "shells_with_the_same_sign_of_a": "7 of 7", "same_strongest_shell": true, "mean_change_in_the_largest_principal_value_percent": 17}}, "host_crystal": {"space_group": "P6_3mc", "primitive_cell_Å": ["3.0779 0.0000 0.0000", "-1.5390 2.6655 0.0000", "0.0000 0.0000 10.0772"], "supercell_matrix": [[0, 4, 0], [2, -1, -1], [-5, -2, 0]], "nearest_image_Å": 12.3}, "run_times": ["a rough start in PBEsol or PBEsol+U, an HSE06 relaxation, and the couplings in HSE06 and then in the three other methods, and in PBEsol on a mesh, in VASP (161 atoms): 5,288 s on 16 vCPUs (AMD EPYC)."]}